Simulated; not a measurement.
{"formula": "Sc4Pd2AuZn", "space_group": "R-3m", "property": "optical response and colour of a metal", "method": {"name": "r²SCAN", "program": "dft", "known_error": "In our tests on 21 metals, its reflectance near 633 nm missed the measured one by 4 percentage points in the median, but by 19 to 28 in copper, TiN and AuAl₂, and in an earlier test by 38 in VN."}, "notes": ["The spectrum is that of independent particles, without local fields or spin–orbit coupling. The free electrons' damping isn't calculated, but taken as 0.1 eV. The transitions between bands are smeared by 0.1 eV, and their lifetimes, which would smooth peaks and dips, are left out.", "A reflectance is a flat surface's at normal incidence, and the colour is that of its mirror reflection in daylight. They and ε are means over polarisations. The film is free-standing and has that mean ε, and the sunlight is AM1.5G. The sphere is far smaller than the wavelength, and a value for a range is a mean over photon energy. The dip is the lowest clear local minimum from 390 to 750 nm, and its place is only rough.", "The lowest plasmon is taken as the first energy at which ε₁ rises through zero with an ε₂ under 2, or under 5 if that zero is sharp. The strongest peak of energy loss can lie far higher. Over 8 eV ε₁ often grazes zero, so the plasmon can be many eV wide, and another zero could have counted. Its energy hasn't been tested against measurement."], "structure": {"cell": {"a": 4.696, "c": 23.162}, "sites": [["Sc", "6c", 0, 0, 0.1247], ["Sc", "6c", 0, 0, 0.3753], ["Pd", "6c", 0, 0, 0.2448], ["Au", "3a", 0, 0, 0], ["Zn", "3b", 0, 0, 0.5]], "relaxed_in": "r²SCAN", "starting_structure": "a calculated one from the Alexandria database"}, "values": {"unscreened_plasma_energy_of_free_electrons_eV": 5.15, "least_unscreened_plasma_energy_over_polarisations_eV": 4.74, "polarisation_of_plasmon_and_onset": "across c", "lowest_plasmon_eV": 12.19, "interband_onset_eV": null, "reflectance_percent": {"450 nm": 25, "550 nm": 35, "633 nm": 51, "650 nm": 53}, "permittivity_at_633_nm": {"ε1": -3.8, "ε2": 6.6}, "dip_in_reflectance": {"wavelength_nm": 460, "reflectance_percent": 25}, "interband_ε2": {"0.5 eV": 78, "0.75 eV": 25, "1 eV": 12, "1.25 eV": 6.9, "1.5 eV": 6.7, "2 eV": 6.1, "3 eV": 6.9, "5 eV": 10}, "plasmonic_quality_−ε1/ε2_at_633_nm": 0.57, "colour_CIELAB": {"L*": 68, "a*": 12, "b*": 17, "C*": 20}, "sunlight_absorbed_by_an_opaque_piece_percent": 40, "daylight_through_a_10_nm_film_percent": 57, "width_of_hyperbolic_range_eV": 0.0, "absorption_of_a_small_sphere_in_water_um2_per_um3": {"400 to 700 nm": 27, "700 to 1350 nm": 8.5}, "mean_interband_ε2_from_800_to_2500_nm": 20}, "ground_state": {"method": "r²SCAN", "program": "dft", "energy_above_hull_meV_per_atom": 16, "magnetic_order": "none"}, "notes_on_the_results": {"notes": ["The free electrons' plasma energy is 5.15 eV (5.3 across c and 4.7 along c). The plasmon is given for light polarised across c, where the crystal conducts best. That polarisation's ε₁ first rises through zero at 2.32 eV, but with an ε₂ of 4.9 that is too damped to count as a plasmon. With such a loss a zero counts only if its width is under a fifth of its energy, and this one's width is 1.01 eV. The lowest zero that is sharp, or has little loss, is the plasmon at 12.19 eV.", "Up to 8 eV, the mean ε₂ of the transitions between bands has a local peak of 11 at 5.3 eV. For light polarised across c, the ε₂ of the transitions between bands is already over 1 at 0.3 eV, the lowest energy that is looked at, so no onset is given. A clear window, in which it stays under 1 just above the plasmon, is looked for only where the plasmon lies under 5 eV.", "At 633 nm, depending on the polarisation, it reflects 52% across c and 50% along c, a contrast of 2 points.", "Between 0.5 and 5 eV, a small sphere of it in water absorbs with its most prominent peak at 2.15 eV, where its cross-section for each volume is 38 μm² per μm³ and ε is −1.9 + 5.2i. The sphere's plasmon needs ε₁ near −3.5 and a small ε₂."]}, "run_times": {"this_property": ["r²SCAN single point with independent-particle optics (8 atoms, 500 k-points, 131 bands, k·p interpolation between the k-points): 1.7 min on 4 vCPUs (AMD EPYC)."]}}